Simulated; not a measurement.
{"formula": "Np2CmO6", "space_group": "P-3m1", "property": "relaxed structure and formation energy", "method": {"name": "r²SCAN", "program": "dft", "known_error": "On compounds of Pa to Cm in our tests, with or without rVV10, it missed over 50 measured formation enthalpies by 0.07 to 0.08 eV per atom and 147 volumes by 2.2% on average."}, "notes": ["DFT took every step of the relaxation. No distortion of lower symmetry was looked for, except any that an order of spins or orbitals brings, so the crystal may be unstable against one.", "The values with spin–orbit coupling rest on a further run, with no atom moved and the spins started along c. All the others leave it out. With Pa to Cm we haven't tested the coupling's effect on the formation energy against measurement, and it can differ much between functionals and between programs.", "The hull is built from a list of measured and predicted phases of these elements, in the same method. Most of those were relaxed by a learned potential and then loosely by DFT, which in a few left the potential's cell as it was.", "In our tests the cohesive energies of Th to Cm missed by up to 1 eV per atom.", "The density takes Cm's mass number as 247.", "The states at the Fermi level are averaged over about 0.1 eV.", "A label such as O1 counts that element's sites, in the structure's order.", "Nearly all the compounds of Cm from which the hull is built are copies of like elements' compounds, so a missing competing phase is likelier than usual.", "A partly filled 5f shell has several states in r²SCAN, and a calculation can end in one that is up to 0.1 eV per atom above the lowest, with another gap and another ranking of the magnetic orders.", "The moments on neptunium are the spins alone, without the orbital moment, which opposes the spin and is usually as large or larger. The real moments on neptunium, and their order, may be quite different, or they may vanish.", "r²SCAN can give a metal moments that are too large, or that the real one lacks, and can choose the wrong order."], "caution": "Some of these results are doubtful; see the notes after them.", "values": {"formation_energy_eV_per_atom": -3.547, "energy_above_hull_meV_per_atom": 21, "cohesive_energy_eV_per_atom": 6.83, "band_gap_eV": 0.0, "states_at_fermi_level_per_eV_per_atom": 0.6, "unenhanced_sommerfeld_coefficient_mJ_per_K2_per_mol_of_atoms": 1.41, "density_g_per_cm3": 11.32, "volume_Å3_per_atom": 13.31, "magnetic_order": "ferromagnetic", "kind_of_order_is_decided_in_this_method": false, "net_moment_μB_per_formula_unit": 12.0, "formation_energy_with_spin_orbit_eV_per_atom": -3.552, "band_gap_with_spin_orbit_eV": 0.0, "states_at_fermi_level_with_spin_orbit_per_eV_per_atom": 0.77, "dimensions_of_bonding": 3, "is_polar": false, "nearest_neighbours_Å": {"Np–O": 2.15, "Cm–O": 2.42}, "neighbours": {"Np": "8 O at 2.15 to 2.38 Å [NpO₈ cube]", "Cm": "8 O (6 at 2.42 and 2 at 2.47 Å) [CmO₈ cube]", "O1": "3 Np at 2.32 Å and 1 Cm at 2.47 Å", "O2": "1 Np at 2.15 Å and 3 Cm at 2.42 Å", "O3": "4 Np (1 at 2.24 and 3 at 2.38 Å)"}, "shortest_distances_of_other_pairs_Å": {"Np–Np": 3.77, "Np–Cm": 3.8, "Cm–Cm": 3.88}, "lowest_mixture_of_other_formulas": [{"formula": "Np3CmO8", "space_group": "Cmmm", "share_of_atoms": 0.667, "formation_energy_eV_per_atom": -3.601, "structure_is_by_analogy": true}, {"formula": "NpCmO4", "space_group": "R-3m", "share_of_atoms": 0.333, "formation_energy_eV_per_atom": -3.503, "structure_is_by_analogy": true}], "energy_above_that_mixture_meV_per_atom": 21}, "structure": {"cell": {"a": 3.884, "c": 9.173}, "sites": [["Np", "2d", "1/3", "2/3", 0.3347], ["Cm", "1a", 0, 0, 0], ["O", "2c", 0, 0, 0.2695], ["O", "2d", "1/3", "2/3", 0.1002], ["O", "2d", "1/3", "2/3", 0.5789]], "relaxed_in": "r²SCAN", "before_relaxation": {"source": "a guess, made by putting other elements into another crystal's structure, with its cell estimated from like compounds, by learned potentials and a fit to DFT's volumes", "space_group": "P-3m1", "cell": {"a": 3.818, "c": 9.334}, "sites": [["Np", "2d", "1/3", "2/3", 0.3337], ["Cm", "1a", 0, 0, 0], ["O", "2c", 0, 0, 0.2529], ["O", "2d", "1/3", "2/3", 0.0851], ["O", "2d", "1/3", "2/3", 0.5834]]}}, "notes_on_the_results": {"notes": ["Through its 8 O, Np shares edges with 9 Np and 3 Cm. Through its 8 O, Cm shares edges with 6 Np and 6 Cm.", "The formation energy is relative to α-Np, antiferromagnetic distorted double hcp Cm and O₂ molecules.", "Another structure of this formula, one built by analogy in space group Immm, lies 2 meV per atom above the crystal, which counts as a tie, and has nearly the same volume.", "The relaxed crystal is itself among the listed phases, one built by analogy with a form of CeTh₂O₆.", "Neptunium and curium have no stable isotopes, so this crystal is radioactive.", "The magnetic order is undecided, since the lowest states are too close to rank with confidence.", "A distortion to a lower symmetry strains the crystal by up to 1.5% and shifts atoms by up to 0.02 Å, which is averaged out in the structure that is given. Before that averaging, Np has 8 O at 2.15 to 2.40 Å.", "r²SCAN puts the filled 5f levels of neptunium too high and the empty ones too low, which can close a gap, and then makes its magnetic order unreliable. Such salts are usually insulators, so the real crystal may well have a gap.", "Spin–orbit coupling's change in the states at the Fermi level is so large that it may come from a sharp peak in the density of states, and is then unreliable."]}, "run_times": {"relaxation_and_ground_state": ["r²SCAN single point, 16 runs (spin-polarised): from 23 s (9 atoms, 144 k-points, light settings) to 2.1 min (9 atoms, 200 k-points, light settings) on 4 vCPUs (Intel Xeon), summing to 21 min.", "r²SCAN single point, 14 runs (spin-polarised): from 22 s (9 atoms, 882 k-points) to 7.0 min (36 atoms, 64 k-points, light settings) on 16 vCPUs, summing to 25 min.", "r²SCAN relaxation, 7 runs (spin-polarised): from 1.8 min (9 atoms, 400 k-points, 10 steps) to 6.7 min (18 atoms, 168 k-points, 11 steps) on 16 vCPUs (Intel Xeon), summing to 26 min.", "r²SCAN relaxation (36 atoms, 90 k-points, spin-polarised, 10 steps): 19 min on 32 vCPUs (AMD EPYC).", "r²SCAN relaxation, with its SCF unconverged (36 atoms, 90 k-points, spin-polarised): 4.6 min on 16 vCPUs (Intel Xeon).", "r²SCAN single point with band energies, 3 runs (9 atoms, 768 k-points, spin-polarised): from 46 s (bands at 34 k-points) to 2.1 min (bands at 496 k-points) on 16 vCPUs, summing to 3.7 min.", "r²SCAN single point with density of states (9 atoms, 192 k-points, 1,536-point k-mesh for the density of states, spin-polarised): 34 s on 16 vCPUs (Intel Xeon).", "r²SCAN+SOC single point with density of states (9 atoms, 192 k-points, 1,536-point k-mesh for the density of states): 6.5 min on 16 vCPUs (Intel Xeon).", "Together these used 29 vCPU-hours."]}}